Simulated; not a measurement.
{"step": "Cu(acac)2* → Cu(CH3C(O)CHC(CH2)O)(acac)* + H*", "abbreviations": {"acac": "acetylacetonate, C5H7O2"}, "face": "Cu(111)", "about": "Part of a network of reactions for the thermal atomic layer deposition of Cu on itself. The slab was cut from the crystal at rev-vdW-DF2's lattice (a = 3.608 Å), and is 6.2 Å thick, with its lowest 50% of atoms held. In rev-vdW-DF2's tests of this slab with Cl, CO and an adatom, a finer k-mesh than the energies' moved an energy of adsorption by up to 0.02 eV (1.4%), a wider cell (where the site was the same) by 0.03 eV (2.2%), and more held layers by 0.04 eV (3.0%), where the percentages are of those energies' mean size.", "method": "Plane-wave PAW DFT in our DFT code. rev-vdW-DF2 made the structures and vibrations, from starts that learned potentials proposed, and r²SCAN+rVV10, optB88-vdW and RPBE are single points on those structures. optB88-vdW is close kin to rev-vdW-DF2, so their agreement shows little, and RPBE has no dispersion, so it binds large fragments too weakly. A star marks what is adsorbed. Each fragment is alone in its cell on a clean face, where a film that grows is crowded and rough. Energies are electronic, with no zero-point energy unless they say so. The slab is Cu100, with its lowest 50 atoms held, in a cell of 1.41 nm² by 25 Å, with a dipole correction. Its k-mesh is 2×2 shifted for structures and 3×3 shifted for energies, which are extrapolated from a Gaussian smearing of 0.2 eV. Each energy had a search for lower electronic states. rev-vdW-DF2's also tested for a magnet, and the other methods have spin only where it found one. Wavenumbers are with the slab held still, so by the reduced mass the stretch of a bond to one of its atoms is too low, by up to about half where that atom is much the lighter. Reactants and products are each at their lowest found, and apart, from runs that aren't among those timed here. For a metal complex that any cycle doses, a whole silane, H2, O2, O3 and N2O, that is only among the forms in which it lands from the gas. Free molecules and solids were relaxed in rev-vdW-DF2 too, in cells and meshes of their own, and each method has one cutoff for them and the slab. Atoms count as bonded within 1.22 times the sum of their covalent radii plus 0.1 Å, and hollows of different stacking aren't told apart.", "search": "The learned potential PET-MAD began 18 scans and 40 guesses with the bonds half made, and refined the lowest, which it also tried at 24 other places. Another learned potential climbed from 32 copies of the lowest tops. DFT tried 4 of the lowest paths, and a lower one may exist. Moves between sites and conformers are taken to be faster than the step. One calculator jumped between all these structures, which is the likely cause of any warning on its trajectory's energy.", "known_errors": ["Against 15 barriers of small molecules on Ru, Rh, Ir and NiAl, derived from measurements (three are those of functionals that match molecular beams, one of them RPBE), the mean absolute error was 0.41 eV (46% of the mean size) in rev-vdW-DF2, 0.50 (55%) in r²SCAN+rVV10, 0.35 (39%) in optB88-vdW and 0.16 (18%) in RPBE. On average rev-vdW-DF2 put the 7 from the gas 0.56 eV (77%) too low, the 5 splittings on the surface 0.29 eV (31%) too low and the 3 recombinations 0.28 eV (22%) too high. In rev-vdW-DF2, 29 differences between them of over 0.2 eV (0.87 on average) were 58% off, and 86% had the right sign. So rev-vdW-DF2 missed our pass mark (0.2 eV and 25%, with differences under 50% off and 85% right in sign). RPBE met it. Trends between faces are barely tested. No measured case had a halogen, a precursor or a large ligand, or was on Mo or a silicide.", "In all 26 whole reactions that were checked against tabulated enthalpies (of metal halides, carbonyls and RuO₄), all four methods put the way from the gaseous precursor to the film too far uphill, by a mean 1.6 to 1.9 eV a molecule (47% to 57% of the mean size). Their spread doesn't show this error, and how it's shared among the steps is unknown.", "A random 162 steps were searched again on PET-MAD alone, about three times as hard and from another seed. In rev-vdW-DF2 its top was over 0.1 eV lower (about 14% of a typical barrier) in 24, and that much higher in 11. Only 10 of the lower ones were converged saddles that lead to the products, and those were at most 0.5 eV lower.", "As a test of the program alone, VASP made r²SCAN+rVV10 single points on the same structures for 1099 steps of smaller fragments without spin. Its barriers differed from our DFT code's by a mean 0.004 eV (0.6% of their mean size), and by at most 0.03."], "outcome": "The top is a saddle that was converged on DFT's forces, with a negative curvature along its mode. DFT relaxations from its two sides gave the structures before and after it. Those could stop at 0.05 eV/Å, so either may be a shelf and no true minimum.", "top_above_the_reactants_eV": {"rev-vdW-DF2": 1.1, "r²SCAN+rVV10": 0.97, "optB88-vdW": 1.21, "RPBE": 1.53, "range": "0.56 eV, 47% of their mean size (0.24 eV without RPBE)"}, "top_above_the_free_molecule_eV": {"rev-vdW-DF2": -0.45, "r²SCAN+rVV10": -1.03, "optB88-vdW": -0.59, "RPBE": 2.47, "range": "3.50 eV, 308% of their mean size (0.58 eV without RPBE)", "signs": "differ, but only by RPBE's"}, "reaction_energy_eV": {"rev-vdW-DF2": 0.16, "r²SCAN+rVV10": -0.13, "optB88-vdW": 0.27, "RPBE": 0.6, "range": "0.73 eV, 252% of their mean size (0.40 eV without RPBE)", "signs": "differ"}, "rates": {"about": "By transition-state theory, at kT/h over the highest in free energy of the top and the two sides, with no tunnelling, diffusion or count of equivalent paths. Where two fragments meet, a constant is per site, and is to be multiplied by both coverages. The adsorbate's atoms vibrate harmonically on a rigid slab, with imaginary modes and those under 50 cm⁻¹ raised to that, which understates the entropy of what is loosely bound.", "°C": [200, 300, 400], "forward": {"rev-vdW-DF2_zero_point_change_to_the_top_eV": -0.18, "rev-vdW-DF2_prefactor_over_the_top_at_300_°C_per_s": "8.7e+11", "log10_rate_constant_per_s": {"rev-vdW-DF2": [2.1, 3.9, 5.1], "r²SCAN+rVV10": [3.5, 5.0, 6.0], "optB88-vdW": [1.0, 2.9, 4.3], "RPBE": [-2.5, 0.1, 1.9], "range": [6.0, 4.9, 4.1], "range_without_RPBE": [2.5, 2.1, 1.7]}}, "backward": {"rev-vdW-DF2_zero_point_change_to_the_top_eV": -0.04, "rev-vdW-DF2_prefactor_over_the_top_at_300_°C_per_s": "1.1e+13", "log10_rate_constant_per_s": {"rev-vdW-DF2": [3.4, 5.1, 6.4], "r²SCAN+rVV10": [1.6, 3.6, 5.1], "optB88-vdW": [3.4, 5.2, 6.4], "RPBE": [3.5, 5.2, 6.4], "range": [1.9, 1.6, 1.3], "range_without_RPBE": [1.8, 1.6, 1.3]}}, "from_the_gas": {"about": "Of an ideal gas that is trapped at every collision, and then either leaves or takes this step, on 15 sites a nm².", "collisions_per_site_and_s_at_10_Pa": [5000.0, 4500.0, 4200.0], "log10_chance_per_collision": {"rev-vdW-DF2": [-0.1, -0.7, -1.3], "r²SCAN+rVV10": [0.0, 0.0, 0.0], "optB88-vdW": [0.0, -0.1, -0.4], "RPBE": [-30.6, -26.2, -23.1], "range": [30.6, 26.2, 23.1], "range_without_RPBE": [0.1, 0.7, 1.3]}}}, "in_rev-vdW-DF2": {"apart": {"Cu(acac)2*": "Cu to 3 Cu; O to 2 Cu; C to 1 Cu", "Cu(CH3C(O)CHC(CH2)O)(acac)*": "Cu to 3 Cu; C to 1 Cu (×2); O to 1 Cu (×3)", "H*": "H to 3 Cu"}, "along_the_path": {"before": {"eV_against_the_top_on_the_structures_mesh": -1.06, "parting_C16–H17_Å": 1.1, "bonded": "Cu to 3 Cu; O to 2 Cu"}, "top": {"eV_against_the_top_on_the_structures_mesh": 0.0, "parting_C16–H17_Å": 1.68, "bonded": "Cu to 2 Cu; O to 2 Cu; C to 1 Cu (×2); H to 1 Cu; O to 1 Cu"}, "after": {"eV_against_the_top_on_the_structures_mesh": -0.49, "parting_C16–H17_Å": 2.68, "bonded": "Cu to 3 Cu; O to 2 Cu; C to 1 Cu (×2); H to 3 Cu; O to 1 Cu"}}, "at_the_top": {"bonds_to_the_slab_Å": {"Cu1–Cu(s)": [2.45, 2.5], "O15–Cu(s)": [2.12, 2.21], "C16–Cu(s)": [2.29], "H17–Cu(s)": [1.63], "O21–Cu(s)": [2.12], "C22–Cu(s)": [2.21]}, "own_bonds_Å": {"C2–C6": 1.5, "Cu1–O7": 1.94, "C6–O7": 1.28, "C6–C8": 1.41, "C8–C10": 1.4, "C10–C11": 1.5, "C10–O15": 1.3, "C16–C20": 1.45, "C20–O21": 1.3, "C20–C22": 1.45, "C22–C24": 1.44, "C24–C25": 1.51, "Cu1–O29": 1.95, "C24–O29": 1.27}, "bader_charge_e": -0.99, "bader_charges_e": {"Cu1": 0.65, "C2": -0.0, "C6": 0.76, "O7": -1.13, "C8": -0.06, "C10": 0.72, "C11": 0.0, "O15": -1.14, "C16": -0.15, "C20": 0.71, "O21": -1.14, "C22": -0.16, "C24": 0.81, "C25": 0.0, "O29": -1.13}, "work_function_eV": {"clean": 5.04, "with_it": 4.19}, "d_band_centre_of_the_bonded_atoms_when_clean_eV": -2.45, "largest_move_of_a_slab_atom_Å": 0.15, "wavenumbers_cm-1": "1031i 34 46 58 64 76 82 93 95 105 116 119 123 131 137 145 152 168 186 195 212 217 240 258 293 367 388 398 426 445 513 522 531 545 612 629 632 674 759 764 819 898 912 919 936 949 989 990 994 1000 1003 1006 1015 1158 1182 1216 1240 1331 1335 1336 1342 1343 1381 1396 1402 1409 1412 1416 1421 1426 1430 1484 1485 1510 2899 2913 2931 2972 2983 2997 3011 3029 3034 3040 3044 3094 3099", "structure_Å": "Cu1 0.00 0.00 2.02; C2 2.62 0.98 3.67; H3 1.71 1.12 4.26; H4 2.56 1.70 2.82; H5 3.50 1.23 4.27; C6 2.69 -0.41 3.11; O7 1.66 -0.88 2.49; C8 3.86 -1.18 3.29; H9 4.61 -0.77 3.96; C10 4.14 -2.44 2.75; C11 5.32 -3.21 3.28; H12 5.92 -3.61 2.45; H13 4.96 -4.06 3.88; H14 5.97 -2.59 3.92; O15 3.45 -3.02 1.82; C16 -0.95 4.39 2.38; H17 -0.08 5.09 1.13; H18 -0.06 4.72 2.91; H19 -1.85 4.96 2.64; C20 -1.07 2.95 2.28; O21 0.02 2.26 2.17; C22 -2.39 2.34 2.32; H23 -3.20 3.04 2.54; C24 -2.63 1.00 2.78; C25 -3.99 0.69 3.36; H26 -3.93 0.77 4.46; H27 -4.27 -0.34 3.11; H28 -4.76 1.38 3.00; O29 -1.78 0.05 2.80; Cu(s) -1.24 0.06 -0.09; Cu(s) 1.40 0.07 -0.05; Cu(s) 3.88 -4.31 0.08; Cu(s) 2.60 -2.11 0.10; Cu(s) -1.22 4.54 0.10; Cu(s) 0.16 2.20 0.06; Cu(s) -2.56 2.28 0.12"}}, "notes": ["Whatever has over nine atoms other than H is in a wider cell than the rest. Each energy is taken against its own cell's clean slab.", "In RPBE the reactant lies above the free molecule at this structure, so that method's rates here mean little."], "run_times": ["a search for a fragment's poses with the learned potential PET-MAD (129 atoms): 3,281 s on 16 vCPUs (AMD EPYC).", "a search for a step's saddles with the learned potential PET-MAD (129 atoms): 1,205 s on 16 vCPUs (AMD EPYC).", "rev-vdW-DF2 search for a saddle and its ends in our DFT code, with the learned potential PET-MAD choosing the steps, 2 runs (129 atoms): 1,501 to 1,686 s each on 16 vCPUs (AMD EPYC).", "rev-vdW-DF2 relaxation of a slab in our DFT code (100 atoms): 52 s on 16 vCPUs (AMD EPYC).", "rev-vdW-DF2 single point on a slab in our DFT code, with a search for lower electronic states, 3 runs (100 to 129 atoms): 39 to 812 s each on 16 vCPUs (AMD EPYC, Intel Xeon).", "r²SCAN+rVV10 single point on a slab in our DFT code, with a search for lower electronic states, 2 runs (100 to 129 atoms): 264 to 1,021 s each on 16 vCPUs (AMD EPYC, Intel Xeon).", "optB88-vdW single point on a slab in our DFT code, with a search for lower electronic states, 2 runs (100 to 129 atoms): 194 to 368 s each on 16 vCPUs (Intel Xeon).", "RPBE single point on a slab in our DFT code, with a search for lower electronic states, 2 runs (100 to 129 atoms): 118 to 233 s each on 16 vCPUs (AMD EPYC, Intel Xeon).", "searches for saddles and their ends with a learned potential, and not DFT (129 atoms): 25 s on one shared H100.", "rev-vdW-DF2 force constants of an adsorbate by finite differences in our DFT code, 5 runs (129 atoms): 1,055 to 3,302 s each on 16 vCPUs (AMD EPYC, Intel Xeon)."]}